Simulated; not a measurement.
{"formula": "Mn3CrP6Te2O24", "space_group": "P1", "property": "refractive index and optical absorption", "method": {"name": "r²SCAN+U by independent particles, moved to HSE06's gap, without excitons, local fields, phonons or spin–orbit coupling", "program": "dft", "known_error": "We have no test on magnets, and in our tests on 54 other crystals with direct gaps over 1.2 eV, it missed the refractive index measured below the gap by 3% on average."}, "notes": ["In a magnet one shift for all transitions is crude, and those within an ion's own shell, which colour many such crystals, are missing. If p, d or f levels of Te form a band edge, spin–orbit coupling mixes them, which can brighten a weak or forbidden transition, though not one that parity forbids, and can shrink the spread between polarisations.", "The onsets share the error of HSE06's gap. In our tests on 44 magnetic insulators of 3d metals, HSE06 missed the measured gap, mostly an edge of absorption, by 0.7 eV on average, and was usually too wide.", "Coordinates of k are in the reciprocal axes of the conventional cell.", "The remaining notes are on the crystal's structure and ground state.", "In our tests on oxides, the gap in r²SCAN with a U missed measured ones by 0.5 eV on average, and was about as often too wide as too narrow.", "r²SCAN+U can choose the wrong magnetic order, or give one to a crystal that really has none.", "With a U, an order of the d orbitals can distort a crystal far more than it really does."], "caution": "The crystal's structure or ground state is in some doubt; see the notes after the results.", "structure": {"cell": {"a": 7.879, "b": 8.143, "c": 9.277, "alpha": 93.79, "beta": 112.74, "gamma": 117.62}, "sites": [["Mn", "1a", 0, 0, 0], ["Mn", "1a", 0.1423, 0.4569, 0.6098], ["Mn", "1a", 0.8282, 0.7535, 0.6252], ["Cr", "1a", 0.7572, 0.292, 0.0504], ["P", "1a", 0.2472, 0.6683, 0.3544], ["P", "1a", 0.3033, 0.8991, 0.9108], ["P", "1a", 0.6099, 0.523, 0.7984], ["P", "1a", 0.6775, 0.3986, 0.3424], ["P", "1a", 0.8678, 0.1783, 0.7586], ["P", "1a", 0.9238, 0.0741, 0.2958], ["Te", "1a", 0.3963, 0.1276, 0.5088], ["Te", "1a", 0.4781, 0.6486, 0.1527], ["O", "1a", 0.019, 0.1645, 0.4758], ["O", "1a", 0.0702, 0.503, 0.2012], ["O", "1a", 0.1037, 0.104, 0.2519], ["O", "1a", 0.1184, 0.7684, 0.7402], ["O", "1a", 0.209, 0.8344, 0.3802], ["O", "1a", 0.2346, 0.9526, 0.0276], ["O", "1a", 0.3164, 0.6071, 0.5089], ["O", "1a", 0.3802, 0.4543, 0.7732], ["O", "1a", 0.4018, 0.77, 0.988], ["O", "1a", 0.4556, 0.7728, 0.3228], ["O", "1a", 0.4769, 0.0721, 0.8905], ["O", "1a", 0.5261, 0.2024, 0.3675], ["O", "1a", 0.6003, 0.4265, 0.6403], ["O", "1a", 0.6192, 0.0733, 0.63], ["O", "1a", 0.6211, 0.3626, 0.1637], ["O", "1a", 0.6281, 0.5543, 0.3833], ["O", "1a", 0.7344, 0.4786, 0.9419], ["O", "1a", 0.7364, 0.7405, 0.8192], ["O", "1a", 0.7709, 0.1245, 0.1848], ["O", "1a", 0.7809, 0.8387, 0.2534], ["O", "1a", 0.8898, 0.2049, 0.933], ["O", "1a", 0.9119, 0.4698, 0.454], ["O", "1a", 0.9436, 0.0419, 0.7382], ["O", "1a", 0.9947, 0.374, 0.7369]], "relaxed_in": "r²SCAN+U (U = 1.7 eV on Mn and 1 eV on Cr)", "starting_structure": "a calculated one from the Materials Project"}, "values": {"refractive_index_at_long_wavelengths": 1.77, "electronic_permittivity": 3.14, "refractive_index_at_589_nm": 1.81, "refractive_index_at_589_nm_by_polarisation": {"at 35° from b": 1.76, "at 42° from a": 1.79, "at 56° from c": 1.87}, "birefringence_at_long_wavelengths": 0.09, "birefringence_at_589_nm": 0.112, "abbe_number": 27, "onset_of_direct_absorption_at_1_per_μm_eV": 3.13, "onset_above_band_gap_eV": 0.51, "onset_of_direct_absorption_at_10_per_μm_eV": 5.72, "direct_absorption_at_589_nm_per_μm": 0, "efficiency_of_an_ideal_solar_cell_0.5_μm_thick_by_direct_absorption_percent": 1.8}, "ground_state": {"method": "r²SCAN+U", "program": "dft", "energy_above_hull_meV_per_atom": 54, "magnetic_order": "ferrimagnetic", "kind_of_order_is_decided_in_this_method": false}, "notes_on_the_results": {"notes": ["Every transition is moved up by 1.56 eV, which makes the least direct gap 3.13 eV, as in HSE06. The band gap in HSE06 is 2.62 eV, and without a phonon or the flip of a spin nothing is absorbed between the two.", "The transition across r²SCAN+U's least direct gap, at the zone-boundary point k = (0.5, −0.5, 0), is forbidden or nearly so: its Kane energy 2|p|²/m is under 0.01 eV. No transition at that point up to 3.0 eV higher has a mean Kane energy of 1 eV.", "Some polarisation reaches 1 per μm at 3.13 eV, and at 4.33 eV all of them do, a spread of 1.20 eV. The first polarisation lies at 44° from a and the last at 50° from b, 79° apart. In between, the strongest absorption falls back to 0.02 per μm, at 3.76 eV.", "Up to 10 eV, the mean ε₂, smoothed by 0.1 eV, has peaks of 0.51 at 3.3 eV and 2.7 at 8.4 eV.", "Sunlight (AM1.5G) offers 4.9 mA/cm² above the band gap of 2.62 eV, of which a film 500 nm thick on a mirror, with no reflection at its front, absorbs 0.9 by direct transitions. With only the radiative loss of a perfect absorber with that gap, a film's efficiency would be 1.8%.", "The remaining notes are on the crystal's structure and ground state.", "The crystal's relaxation began in space group R3 with 36 atoms in the primitive cell, and didn't keep that symmetry.", "The magnetic order is undecided, since the lowest states are too close to rank with confidence.", "Against the structure on which the magnetic orders were first compared, the lowest one's relaxation strains the crystal by up to 4.7% and shifts atoms by up to 1.57 Å."]}, "run_times": {"this_property": ["HSE06 single point with band energies (36 atoms, 3×3×3 k-mesh, bands at 8 k-points, spin-polarised): 2.0 min on 32 vCPUs (AMD EPYC).", "r²SCAN+U single point with independent-particle optics (36 atoms, 80 k-points, 40-point k-mesh for the optics, 258 bands, k·p interpolation between the k-points, spin-polarised): 3.5 min on 16 vCPUs (Intel Xeon).", "r²SCAN+U single point with independent-particle optics (36 atoms, 80 k-points, 1 k-point for the optics, 70 empty bands, spin-polarised): 3.9 min on 16 vCPUs (AMD EPYC).", "Together these used 3.0 vCPU-hours."]}}